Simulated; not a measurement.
{"formula": "Zr3Pd2Zn", "space_group": "P4mm", "property": "relaxed structure and formation energy", "method": {"name": "r²SCAN", "program": "dft", "known_error": "On alloys and other crystals with few anions or none in our tests, it missed measured formation enthalpies by 0.05 eV per atom and volumes by 1.5% on average. Its competing phases and elements may have used any of our builds. Put on one zero, their energies agreed within 0.13 meV per atom in nine of ten, but about one magnetic run in fifty ended in another state."}, "notes": ["A learned potential took the relaxation's first steps, and DFT finished it. No distortion of lower symmetry was looked for, except any that an order of spins or orbitals brings, so the crystal may be unstable against one.", "The hull is built from a list of measured and predicted phases of these elements, in the same method. Most of those were relaxed by a learned potential and then loosely by DFT, which in a few left the potential's cell as it was.", "In our tests the cohesive energies of 22 transition metals missed by 0.4 eV per atom on average, and a compound carries its elements' errors in proportion.", "The states at the Fermi level are averaged over about 0.1 eV.", "A label such as Zr1 counts that element's sites, in the structure's order.", "The formation energy is relative to ω-Zr (lower in r²SCAN than its usual form), fcc Pd (ferromagnetic in r²SCAN, unlike the real metal; the moments lower that metal by about 10 meV per Pd atom) and hcp Zn.", "Our list of phases has no other structure of this formula, so none was compared."], "caution": "Some of these results are doubtful; see the notes after them.", "values": {"formation_energy_eV_per_atom": -0.505, "energy_above_hull_meV_per_atom": 56, "cohesive_energy_eV_per_atom": 4.96, "band_gap_eV": 0.0, "states_at_fermi_level_per_eV_per_atom": 0.6, "unenhanced_sommerfeld_coefficient_mJ_per_K2_per_mol_of_atoms": 1.41, "density_g_per_cm3": 8.25, "volume_Å3_per_atom": 18.52, "magnetic_order": "ferromagnetic", "kind_of_order_is_decided_in_this_method": false, "net_moment_μB_per_formula_unit": 0.6, "dimensions_of_bonding": 3, "is_polar": true, "nearest_neighbours_Å": {"Pd–Zn": 2.68, "Zr–Pd": 2.86, "Zr–Zn": 2.88}, "neighbours": {"Zr1": "4 Zn at 2.88 Å, 5 Pd (4 at 2.94 and 1 at 3.01 Å) and 5 Zr (4 at 3.30 and 1 at 3.47 Å)", "Zr2": "4 Pd at 2.89 Å and 9 Zr (4 at 3.11, 4 at 3.30 and 1 at 3.47 Å)", "Zr3": "4 Pd at 2.86 Å, 1 Zn at 2.97 Å and 8 Zr (4 at 3.11 and 4 at 3.30 Å)", "Pd1": "4 Zn at 2.68 Å and 5 Zr (4 at 2.86 and 1 at 3.01 Å)", "Pd2": "8 Zr (4 at 2.89 and 4 at 2.94 Å) and 4 Pd at 3.30 Å", "Zn": "4 Pd at 2.68 Å and 5 Zr (4 at 2.88 and 1 at 2.97 Å)"}, "shortest_distances_of_other_pairs_Å": {"Zn–Zn": 3.3}, "lowest_mixture_of_other_formulas": [{"formula": "ZrPd", "space_group": "Cmcm", "share_of_atoms": 0.667, "formation_energy_eV_per_atom": -0.68, "structure_is_from": "the Materials Project"}, {"formula": "ZrZn", "space_group": "Pm-3m", "share_of_atoms": 0.333, "formation_energy_eV_per_atom": -0.322, "structure_is_from": "the Materials Project"}], "energy_above_that_mixture_meV_per_atom": 56}, "structure": {"cell": {"a": 3.303, "c": 10.188}, "sites": [["Zr", "1a", 0, 0, 0], ["Zr", "1a", 0, 0, 0.341], ["Zr", "1b", 0.5, 0.5, 0.5429], ["Pd", "1a", 0, 0, 0.7048], ["Pd", "1b", 0.5, 0.5, 0.1747], ["Zn", "1b", 0.5, 0.5, 0.8345]], "relaxed_in": "r²SCAN", "before_relaxation": {"source": "a calculated one from the Open Quantum Materials Database", "space_group": "P4mm", "cell": {"a": 3.297, "c": 10.381}, "sites": [["Zr", "1a", 0, 0, 0], ["Zr", "1a", 0, 0, 0.3419], ["Zr", "1b", 0.5, 0.5, 0.5409], ["Pd", "1a", 0, 0, 0.702], ["Pd", "1b", 0.5, 0.5, 0.1802], ["Zn", "1b", 0.5, 0.5, 0.8342]]}}, "notes_on_the_results": {"notes": ["The magnetic order is undecided, since the lowest states are too close to rank with confidence. DFT often gives a metal weak moments that the real one lacks, so this one's may not be real."]}, "run_times": {"relaxation_and_ground_state": ["The learned potential PET-MAD, first guess at the structure, which DFT may not use (6 atoms): 20 s on 4 vCPUs (Intel Xeon).", "r²SCAN single point, 9 runs: from 10 s (6 atoms, 288 k-points, light settings) to 1.8 min (12 atoms, 144 k-points, spin-polarised, light settings) on 4 vCPUs (AMD EPYC), summing to 5.6 min.", "r²SCAN single point (12 atoms, 484 k-points, spin-polarised): 25 s on 16 vCPUs (AMD EPYC).", "r²SCAN relaxation (6 atoms, 324 k-points, spin-polarised, 6 steps): 13 s on 16 vCPUs (AMD EPYC).", "r²SCAN single point (12 atoms, 144 k-points, spin-polarised, light settings): 57 s on 4 vCPUs (AMD EPYC).", "r²SCAN single point (24 atoms, 72 k-points, spin-polarised, light settings): 78 s on 16 vCPUs (AMD EPYC).", "r²SCAN single point with band energies (6 atoms, 968 k-points, bands at 196 k-points, spin-polarised): 23 s on 16 vCPUs (AMD EPYC).", "Together these used 65 vCPU-minutes."]}}